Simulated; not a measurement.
{"fragment": "CH3N(C)CH3", "formula": "C3H6N", "face": "Ru(0001)", "about": "Part of a network of reactions for the thermal atomic layer deposition of Ru on itself. The slab was cut from the crystal at rev-vdW-DF2's lattice (a = 2.711, c = 4.276 Å), and is 6.4 Å thick, with its lowest 50% of atoms held. In rev-vdW-DF2's tests of this slab with Cl, CO and an adatom, a finer k-mesh than the energies' moved an energy of adsorption by up to 0.01 eV (0.5%), a wider cell (where the site was the same) by 0.01 eV (0.6%), and more held layers by 0.07 eV (3.3%), where the percentages are of those energies' mean size.", "method": "Plane-wave PAW DFT. rev-vdW-DF2 made the structures and vibrations, from starts that learned potentials proposed, and r²SCAN+rVV10, optB88-vdW and RPBE are single points on those structures. optB88-vdW is close kin to rev-vdW-DF2, so their agreement shows little, and RPBE has no dispersion, so it binds large fragments too weakly. A star marks what is adsorbed. Each fragment is alone in its cell on a clean face, where a film that grows is crowded and rough. Energies are electronic, with no zero-point energy unless they say so. The slab is Ru64, with its lowest 32 atoms held, in a cell of 1.02 nm² by 25 Å, with a dipole correction. Its k-mesh is 2×2 shifted for structures and 3×3 shifted for energies, which are extrapolated from a Gaussian smearing of 0.2 eV. Each energy had a search for lower electronic states. rev-vdW-DF2's also tested for a magnet, and the other methods have spin only where it found one. Free molecules and solids were relaxed in rev-vdW-DF2 too, in cells and meshes of their own, and each method has one cutoff for them and the slab. Atoms count as bonded within 1.22 times the sum of their covalent radii plus 0.1 Å, and hollows of different stacking aren't told apart. Wavenumbers are with the slab held still, so by the reduced mass the stretch of a bond to one of its atoms is too low, by up to about half where that atom is much the lighter.", "search": "The learned potential PET-MAD relaxed 112 starts, which were made by docking it at random sites. It then tried 64 changes to the lowest. Another learned potential relaxed 144 more starts. DFT relaxed 4 of the proposed structures.", "known_errors": ["Against 9 binding energies of H, O and small molecules on Ru, Rh and Ir, derived from measurements, the mean absolute error was 0.33 eV (29% of the mean size) in rev-vdW-DF2, 0.49 (43%) in r²SCAN+rVV10, 0.33 (29%) in optB88-vdW and 0.29 (25%) in RPBE. In rev-vdW-DF2, all of them were too strong. RPBE's error is mostly that of NH₃ and two alkanes, which it binds too weakly or not at all. In rev-vdW-DF2, 7 differences between them of over 0.2 eV (0.61 on average) were 25% off, and 100% had the right sign. So rev-vdW-DF2 missed our pass mark (0.2 eV and 25%, with differences under 50% off and 85% right in sign). Trends between faces are barely tested. No measured case had a halogen, a precursor or a large ligand, or was on Mo or a compound.", "A random 75 early fragments were searched again, about three times as hard and from another seed. In rev-vdW-DF2 that found a state over 0.1 eV lower (3% of a mean formation energy) in 6 of them, by at most 0.8 eV. The larger ones among them had had about 50 to 65 starts on PET-MAD, where later ones have 112."], "formation_energy_eV": {"reaction": "3 CH4(g) + NH3(g) → CH3N(C)CH3* + 4.5 H2(g)", "rev-vdW-DF2": 1.86, "r²SCAN+rVV10": 2.09, "optB88-vdW": 1.9, "RPBE": 3.43, "range": "1.57 eV, 68% of their mean size (0.23 eV without RPBE)", "signs": "agree"}, "in_rev-vdW-DF2": {"bonded": "C to 3 Ru; N to 1 Ru", "bonds_to_the_slab_Å": {"C1–Ru(s)": [2.0, 2.0, 2.07], "N2–Ru(s)": [2.32]}, "own_bonds_Å": {"C1–N2": 1.4, "N2–C3": 1.48, "N2–C7": 1.48}, "bader_charge_e": -0.35, "bader_charges_e": {"C1": -0.12, "N2": -1.02, "C3": 0.3, "C7": 0.3}, "work_function_eV": {"clean": 5.3, "with_it": 4.29}, "d_band_centre_of_the_bonded_atoms_when_clean_eV": -1.46, "largest_move_of_a_slab_atom_Å": 0.12, "wavenumbers_cm-1": "83 98 133 194 212 245 300 340 428 510 635 833 996 1050 1067 1122 1148 1264 1370 1397 1403 1419 1423 1443 2906 2907 2975 2978 3023 3024", "poses_and_their_eV_above_it_on_the_structures_mesh": [["C to 3 Ru; N to 1 Ru", 0.0], ["C to 3 Ru", 0.04], ["C to 3 Ru", 0.21]], "structure_Å": "C1 0.00 0.00 1.25; N2 -0.84 -0.48 2.27; C3 -0.41 -1.64 3.07; H4 0.21 -2.31 2.45; H5 0.19 -1.29 3.93; H6 -1.30 -2.17 3.43; C7 -1.62 0.48 3.07; H8 -1.88 1.35 2.45; H9 -1.02 0.81 3.93; H10 -2.54 -0.02 3.42; Ru(s) -1.47 -0.85 0.07; Ru(s) -0.06 1.62 0.08; Ru(s) 1.37 -0.86 0.07"}, "run_times": ["a search for a fragment's poses with the learned potential PET-MAD (74 atoms): 618 s on 16 vCPUs (Intel Xeon).", "relaxations with a learned potential, and not DFT (74 atoms): 31 s on one shared H100.", "rev-vdW-DF2 relaxation of a slab, 5 runs (64 to 74 atoms): 29 to 547 s each on 16 vCPUs (AMD EPYC, Intel Xeon).", "rev-vdW-DF2 single point on a slab, with a search for lower electronic states, 4 runs (64 to 74 atoms): 18 to 788 s each on 16 vCPUs (AMD EPYC, Intel Xeon).", "r²SCAN+rVV10 single point on a slab, with a search for lower electronic states, 2 runs (64 to 74 atoms): 115 to 238 s each on 16 vCPUs (AMD EPYC).", "optB88-vdW single point on a slab, with a search for lower electronic states, 2 runs (64 to 74 atoms): 35 to 180 s each on 16 vCPUs (AMD EPYC, Intel Xeon).", "RPBE single point on a slab, with a search for lower electronic states, 2 runs (64 to 74 atoms): 31 to 151 s each on 16 vCPUs (AMD EPYC, Intel Xeon).", "rev-vdW-DF2 force constants of an adsorbate by finite differences in the DFT code, 2 runs (74 atoms): 382 to 928 s each on 16 vCPUs (AMD EPYC, Intel Xeon)."]}